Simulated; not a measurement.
{"material": "amorphous LuScO₃ on 4H-SiC", "family": "amorphous insulators on GaN and silicon carbide", "design": {"channel": "4H-SiC", "host": "Lu", "guest": "Sc", "share": 0.5, "nitrogen": 0}, "what": "one cell of amorphous LuScO₃", "formula": "Lu21Sc21O63", "method": "Quenched from the melt with the learned potential PET-MAD, which also gave the vibrations, and relaxed with its cell in r²SCAN (our DFT code). The gap with vibrations is from one snapshot, so its difference from the gap at rest is noisy. A gap is at Γ. It passes over one filled level for every 20 anions, and up to as many empty ones that are spread over fewer than ten atoms. The optical permittivity is from r²SCAN in VASP.", "check_against_measurements": {"summary": "Barriers for holes were compared with 18 photoemission values from three groups, mostly of simple oxides on GaN. A change of insulator within one group's values was 0.63 eV off, against 1.03 eV for predicting no change, but among the metal oxides alone it was hardly better than predicting no change. Barriers for electrons failed the same check (1.6 eV off, no better than no change), and oxynitrides, the interface's own dipole and the other properties are unchecked.", "properties": {"barrier for holes": {"bar": "missed, with an error in a change of 0.63 eV, where 0.5 was allowed and predicting no change gives 1.03", "least_change_taken_as_resolved": "0.65 eV"}}, "failed": {"barrier for electrons": "an error in a change of 1.63 eV, against a bar of 0.50 and 1.60 for predicting no change"}}, "known_limit": "Against 12 measured cases on GaN and SiC, ten of this method's conduction edges were within about 0.8 eV, as often high as low. MgO's was about 3 eV too low, and that of an oxide of Al and Ti 1.5 eV too high. So a change in the barrier for electrons between insulators was no better than predicting none.", "caveats": ["By our own rule, a cell is partly crystallised if its cations' strongest Bragg peak is over half a perfect crystal's. Glassy ones have 0.15 to 0.4 of it, and some lie between.", "The hybrid's gaps of these glasses can miss those of real films by about 2 eV either way. Silica's is 9.9 eV against a measured 8.9 (Afanas'ev and Stesmans, 2000), and MgO's barriers on GaN are 2.3 eV for holes and 0.1 for electrons, against a measured 1.2 and 2.8 (Supardan and colleagues, 2019)."], "quench_ps": 14.7, "partly_crystallised": false, "density_g_cm3": 6.706, "optical_permittivity_zz": 3.978, "gap_ev": {"r2scan": 4.052, "hse06": 5.278, "dielectric_dependent_pbe0": 6.038, "dielectric_dependent_pbe0_with_vibrations": 5.863}, "cations": {"Lu": {"anions_around": 6.238, "median_bond_angstrom": 2.237}, "Sc": {"anions_around": 5.619, "median_bond_angstrom": 2.116}}, "largest_force_left_ev_angstrom": 0.036, "structure_from_learned_potential": {"lattice_angstrom": [[11.158, 0.0, 0.0], [0.0, 11.158, 0.0], [0.0, 0.0, 11.158]], "sites_fractional": [["O", 0.9126, 0.1516, 0.744], ["Sc", 0.142, 0.4389, 0.3281], ["O", 0.6984, 0.5639, 0.713], ["O", 0.6443, 0.7679, 0.8899], ["O", 0.9397, 0.1823, 0.4482], ["O", 0.4451, 0.6956, 0.731], ["Lu", 0.0418, 0.6912, 0.9694], ["Lu", 0.8365, 0.2587, 0.59], ["Sc", 0.7806, 0.1941, 0.8736], ["Lu", 0.7977, 0.5615, 0.5233], ["Lu", 0.7219, 0.6646, 0.0465], ["Lu", 0.3058, 0.8466, 0.3992], ["Lu", 0.3027, 0.298, 0.613], ["O", 0.3541, 0.4303, 0.0636], ["O", 0.4597, 0.7526, 0.4405], ["O", 0.6023, 0.5445, 0.4828], ["Lu", 0.0693, 0.7448, 0.5491], ["O", 0.1594, 0.3537, 0.7388], ["O", 0.9675, 0.1232, 0.2044], ["Sc", 0.2908, 0.1433, 0.3674], ["O", 0.2588, 0.0124, 0.0618], ["O", 0.0848, 0.827, 0.7977], ["Sc", 0.9374, 0.4554, 0.0577], ["Lu", 0.5025, 0.8288, 0.6056], ["O", 0.9876, 0.3976, 0.2189], ["O", 0.9761, 0.9269, 0.5546], ["O", 0.5571, 0.2481, 0.9798], ["O", 0.1713, 0.0235, 0.2861], ["O", 0.8398, 0.9034, 0.8174], ["Sc", 0.0627, 0.219, 0.8435], ["Sc", 0.3871, 0.3464, 0.2239], ["Lu", 0.5964, 0.355, 0.4249], ["O", 0.8782, 0.6257, 0.8824], ["Sc", 0.8101, 0.4602, 0.8153], ["O", 0.7815, 0.8602, 0.0667], ["O", 0.1386, 0.0645, 0.764], ["O", 0.2469, 0.1315, 0.5367], ["O", 0.7931, 0.3878, 0.4382], ["Lu", 0.5618, 0.1881, 0.6929], ["O", 0.0557, 0.8723, 0.0342], ["Sc", 0.3031, 0.0245, 0.6717], ["O", 0.9067, 0.4347, 0.6508], ["Sc", 0.7832, 0.7339, 0.7673], ["Sc", 0.0771, 0.4664, 0.6053], ["O", 0.4833, 0.3645, 0.6033], ["Sc", 0.1428, 0.1545, 0.1238], ["O", 0.427, 0.1594, 0.1517], ["Lu", 0.5821, 0.0736, 0.4056], ["O", 0.6626, 0.1977, 0.5318], ["O", 0.6806, 0.8061, 0.6286], ["Lu", 0.8675, 0.2693, 0.2994], ["O", 0.7457, 0.9685, 0.4149], ["O", 0.2607, 0.6867, 0.9376], ["Sc", 0.9765, 0.6844, 0.2832], ["O", 0.4933, 0.6342, 0.0449], ["O", 0.4338, 0.4601, 0.827], ["O", 0.0291, 0.5693, 0.4322], ["O", 0.6805, 0.2176, 0.2814], ["O", 0.213, 0.2737, 0.2522], ["O", 0.4028, 0.0005, 0.3532], ["Lu", 0.2546, 0.7398, 0.7518], ["O", 0.7282, 0.4743, 0.9921], ["O", 0.1221, 0.6818, 0.1633], ["O", 0.2638, 0.8527, 0.5882], ["O", 0.8975, 0.7049, 0.6228], ["O", 0.7127, 0.3116, 0.7549], ["Lu", 0.3952, 0.1359, 0.9516], ["Sc", 0.9163, 0.9909, 0.0813], ["Lu", 0.5212, 0.6124, 0.3227], ["Sc", 0.5251, 0.5243, 0.6809], ["O", 0.118, 0.7995, 0.3719], ["O", 0.5051, 0.9586, 0.9977], ["Lu", 0.7386, 0.8574, 0.255], ["Sc", 0.1638, 0.9577, 0.9126], ["O", 0.8272, 0.7214, 0.393], ["Lu", 0.4572, 0.776, 0.9226], ["O", 0.3318, 0.8067, 0.2013], ["Lu", 0.5347, 0.442, 0.9896], ["O", 0.8993, 0.6246, 0.1246], ["O", 0.3291, 0.915, 0.8254], ["O", 0.4348, 0.2484, 0.387], ["Lu", 0.2496, 0.4257, 0.9023], ["Sc", 0.6187, 0.1535, 0.1282], ["O", 0.4845, 0.019, 0.5947], ["Lu", 0.0003, 0.0171, 0.3754], ["O", 0.7658, 0.0949, 0.0296], ["O", 0.6476, 0.6993, 0.221], ["O", 0.9163, 0.3289, 0.9164], ["O", 0.3767, 0.1754, 0.758], ["O", 0.0952, 0.5033, 0.9863], ["O", 0.542, 0.4334, 0.2481], ["Sc", 0.6887, 0.9437, 0.9275], ["O", 0.3046, 0.5146, 0.2874], ["O", 0.5992, 0.9917, 0.2211], ["O", 0.2162, 0.2425, 0.9648], ["Sc", 0.4239, 0.9701, 0.1687], ["Sc", 0.9756, 0.9749, 0.7294], ["Lu", 0.3016, 0.6172, 0.1188], ["O", 0.9426, 0.8833, 0.2433], ["O", 0.6562, 0.0772, 0.8113], ["O", 0.1794, 0.3791, 0.4895], ["Sc", 0.1498, 0.8613, 0.1862], ["O", 0.1606, 0.6112, 0.6547], ["O", 0.0333, 0.0923, 0.9752], ["Sc", 0.811, 0.8464, 0.5233]]}, "structure_after_r2scan": {"lattice_angstrom": [[10.952, 0.075, 0.238], [0.075, 11.198, -0.164], [0.238, -0.164, 11.368]], "sites_fractional": [["O", 0.9037, 0.1494, 0.7453], ["Sc", 0.1628, 0.4388, 0.3399], ["O", 0.6948, 0.5595, 0.7137], ["O", 0.643, 0.7688, 0.8851], ["O", 0.956, 0.1979, 0.4519], ["O", 0.4418, 0.6896, 0.7262], ["Lu", 0.0268, 0.7, 0.974], ["Lu", 0.8384, 0.2595, 0.5967], ["Sc", 0.7564, 0.206, 0.8847], ["Lu", 0.7889, 0.5631, 0.5302], ["Lu", 0.7087, 0.6685, 0.0402], ["Lu", 0.2977, 0.8605, 0.3963], ["Lu", 0.3041, 0.294, 0.6295], ["O", 0.3527, 0.4308, 0.0635], ["O", 0.456, 0.7614, 0.4277], ["O", 0.5896, 0.5432, 0.4894], ["Lu", 0.075, 0.7342, 0.5408], ["O", 0.1545, 0.3583, 0.7439], ["O", 0.9763, 0.1396, 0.2034], ["Sc", 0.2819, 0.151, 0.377], ["O", 0.2708, 0.043, 0.0497], ["O", 0.0788, 0.8322, 0.8106], ["Sc", 0.9246, 0.4568, 0.056], ["Lu", 0.4963, 0.8173, 0.5961], ["O", 0.9867, 0.4351, 0.2295], ["O", 0.9771, 0.9243, 0.5528], ["O", 0.5899, 0.2567, 0.9885], ["O", 0.1697, 0.0104, 0.3138], ["O", 0.8252, 0.9061, 0.7965], ["Sc", 0.0528, 0.2233, 0.8464], ["Sc", 0.3998, 0.3383, 0.2169], ["Lu", 0.5965, 0.3498, 0.4266], ["O", 0.87, 0.6334, 0.8751], ["Sc", 0.8105, 0.4644, 0.8146], ["O", 0.7902, 0.8576, 0.06], ["O", 0.1392, 0.0653, 0.7662], ["O", 0.2575, 0.1304, 0.5476], ["O", 0.7921, 0.3909, 0.449], ["Lu", 0.5633, 0.1805, 0.6852], ["O", 0.0675, 0.8791, 0.0425], ["Sc", 0.3032, 0.0207, 0.6754], ["O", 0.9075, 0.4333, 0.6541], ["Sc", 0.7799, 0.733, 0.7601], ["Sc", 0.0811, 0.4631, 0.6064], ["O", 0.4869, 0.3528, 0.6027], ["Sc", 0.1452, 0.1739, 0.1097], ["O", 0.446, 0.1639, 0.1408], ["Lu", 0.5839, 0.0667, 0.4064], ["O", 0.6706, 0.1902, 0.5276], ["O", 0.6777, 0.7794, 0.6117], ["Lu", 0.8841, 0.2853, 0.3089], ["O", 0.7523, 0.9603, 0.4135], ["O", 0.2589, 0.669, 0.9334], ["Sc", 0.9742, 0.6311, 0.2774], ["O", 0.4958, 0.6346, 0.0363], ["O", 0.4301, 0.4532, 0.8221], ["O", 0.0398, 0.5533, 0.4406], ["O", 0.7028, 0.2198, 0.2875], ["O", 0.2178, 0.2758, 0.2537], ["O", 0.4024, 0.0096, 0.3473], ["Lu", 0.2455, 0.7377, 0.7547], ["O", 0.7246, 0.4818, 0.9859], ["O", 0.1145, 0.6744, 0.1588], ["O", 0.2614, 0.8497, 0.5895], ["O", 0.9008, 0.701, 0.6173], ["O", 0.7036, 0.311, 0.754], ["Lu", 0.4416, 0.1181, 0.9415], ["Sc", 0.9213, 0.0007, 0.0866], ["Lu", 0.518, 0.6066, 0.3267], ["Sc", 0.5219, 0.5192, 0.6785], ["O", 0.1193, 0.7791, 0.3681], ["O", 0.5081, 0.9445, 0.0015], ["Lu", 0.7462, 0.8498, 0.2509], ["Sc", 0.1669, 0.9663, 0.9176], ["O", 0.8346, 0.708, 0.387], ["Lu", 0.4536, 0.772, 0.9149], ["O", 0.3236, 0.8165, 0.194], ["Lu", 0.5315, 0.4424, 0.977], ["O", 0.8857, 0.626, 0.1202], ["O", 0.3332, 0.9097, 0.8239], ["O", 0.4404, 0.2427, 0.377], ["Lu", 0.2387, 0.44, 0.905], ["Sc", 0.6359, 0.1589, 0.1413], ["O", 0.4915, 0.0098, 0.5901], ["Lu", 0.9858, 0.0227, 0.3837], ["O", 0.77, 0.0908, 0.0246], ["O", 0.6408, 0.6994, 0.2202], ["O", 0.9007, 0.3271, 0.9175], ["O", 0.3789, 0.1707, 0.7657], ["O", 0.069, 0.5122, 0.972], ["O", 0.5499, 0.4263, 0.2528], ["Sc", 0.6943, 0.9408, 0.9293], ["O", 0.316, 0.5246, 0.2879], ["O", 0.6086, 0.9947, 0.2199], ["O", 0.1743, 0.276, 0.9729], ["Sc", 0.4242, 0.9767, 0.1673], ["Sc", 0.9766, 0.976, 0.7276], ["Lu", 0.305, 0.6245, 0.121], ["O", 0.9414, 0.9014, 0.2418], ["O", 0.621, 0.0805, 0.8317], ["O", 0.1994, 0.3725, 0.4937], ["Sc", 0.1304, 0.8528, 0.2023], ["O", 0.1631, 0.6094, 0.6516], ["O", 0.0327, 0.0928, 0.9733], ["Sc", 0.8141, 0.8371, 0.5178]]}, "run_times": ["r²SCAN and HSE06 on the channel's crystal in our DFT code (8 atoms): 8 s on 16 vCPUs (Intel Xeon).", "melt, quench and vibrations of the glass with PET-MAD, 6 runs (105 atoms): 1,645 to 2,265 s each on 4 vCPUs (AMD EPYC).", "r²SCAN relaxation of the glass in our DFT code, 6 runs (105 atoms): 235 to 772 s each on 16 vCPUs (AMD EPYC, Intel Xeon).", "levels of the glass in our DFT code, once with HSE06 and twice with dielectric-dependent PBE0, 6 runs (105 atoms): 438 to 767 s each on 16 vCPUs (AMD EPYC, Intel Xeon).", "melt and quench of the insulator on the channel with PET-MAD, 10 runs (275 atoms): 1,118 to 1,828 s each on 16 vCPUs (AMD EPYC).", "r²SCAN relaxation of the stack in our DFT code, 10 runs (371 atoms): 284 to 699 s each on 16 vCPUs (AMD EPYC, Intel Xeon)."]}